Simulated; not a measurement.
{"formula": "CoPt", "space_group": "P4/mmm", "property": "dilute substitutional solute", "of": {"solute": "Ru"}, "method": {"name": "r²SCAN supercell, relaxed in a fixed cell and corrected for its strain", "program": "dft", "known_error": "In pure non-magnetic metals, plain r²SCAN missed 22 measured heats of solution by 0.13 eV on average and up to 0.5, 32 changes of volume by 0.6 Å³ and up to 3.8, with transition metals' the worst, and 18 bindings with a vacancy by 0.07 eV and up to 0.2, and all three heats at saturation were 0.3 to 0.7 eV too high; no compound was checked; no magnet was checked in this functional."}, "notes": ["Those differ slightly, which adds to the error of any difference between the runs, and can by itself fail a check.", "One atom of Ru took the place of one of Co or Pt in a ferromagnetic supercell of 64 atoms that repeats every 10.6 Å, and the atoms were relaxed in the fixed cell. Each of two unlike sites was calculated.", "No site between the atoms was calculated. Each relaxation kept its starting symmetry, so a lower form with less would have been missed. Zero-point motion and the entropy of vibrations are left out.", "The values leave out spin–orbit coupling.", "The remaining notes are on the crystal's structure and ground state.", "r²SCAN puts the magnetic metals Cr, Fe and Co too low in energy beside many of their compounds, so one that has been made can seem unstable, most of all where that element is among its competing phases.", "r²SCAN can give a metal moments that are too large, or that the real one lacks, and can choose the wrong order."], "structure": {"cell": {"a": 2.675, "c": 3.732}, "sites": [["Co", "1a", 0, 0, 0], ["Pt", "1d", 0.5, 0.5, 0.5]], "relaxed_in": "r²SCAN", "starting_structure": "a measured one from the Crystallography Open Database"}, "values": {"replaces": "Co", "heat_of_solution_from_its_element_eV": 0.5, "chemical_potential_of_the_replaced_atom_for_that_heat_from_its_element_eV": -0.1, "heat_of_solution_at_saturation_eV": 0.5, "change_of_volume_Å3_per_solute_atom": 3.8, "solute_moment_μB": 1.4}, "ground_state": {"method": "r²SCAN", "program": "dft", "energy_above_hull_meV_per_atom": 2, "magnetic_order": "ferromagnetic"}, "notes_on_the_results": {"notes": ["Its heat of solution on Co is 0.50 eV, counted from hcp Ru (space group P6_3/mmc). That is for the growth of the host that favours the solute most, with a chemical potential, counted from the element at 0 K, of −0.10 eV for Co, in equilibrium with solid CoPt₂ from Alexandria. It would be 0.76 eV on Pt, in the growth that favours each. None of the compounds of Ru that were calculated would form first in that growth, so the heat at saturation is the same. The higher that is, the less dissolves.", "Relaxing moves the nearest atoms: 8 Pt by 0.04 Å outwards on average; 4 Co by 0.02 Å inwards on average. By the cell's stress and the host's bulk modulus, each atom of Ru would swell the crystal by 3.8 Å³, or 28% of a mean atom's volume. The Ru has a moment of 1.44 μB, along the host's. It changes the crystal's net moment by −0.81 μB."]}, "run_times": {"this_property": ["Choice of a supercell: 5 s on 16 vCPUs (Intel Xeon).", "r²SCAN single point, 3 runs (2 atoms, 6,144 k-points, spin-polarised): 11 to 41 s each on 4 vCPUs, summing to 93 s.", "r²SCAN single point, 4 runs (64 atoms, spin-polarised): from 54 s (16 k-points) to 6.4 min (192 k-points) on 16 vCPUs, summing to 13 min.", "r²SCAN relaxation in a fixed cell, 4 runs (64 atoms, 16 k-points, spin-polarised): from 59 s (3 steps) to 1.9 min (5 steps) on 16 vCPUs (AMD EPYC), summing to 5.1 min.", "r²SCAN single point, 2 runs (64 atoms, 16 k-points, spin-polarised): 3.7 to 4.6 min each on 16 vCPUs (AMD EPYC).", "Together these used 7.0 vCPU-hours.", "Its runs, timed or not, include those on the perfect crystal, but not any shared ones behind its elements' energies and its competing phases."]}}